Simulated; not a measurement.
{"formula": "CdC10N2H8I2", "space_group": "Cmmm", "property": "orbital make-up of the electronic states", "method": {"name": "r²SCAN+rVV10, with Löwdin's projections of the states", "program": "our DFT code", "known_error": "In our tests on 61 crystals, our DFT code and VASP agreed within 0.05 eV on a centre and 1 point on a share nine times in ten, but another choice of orbitals often changes a share by 10 to 60% of itself, and typically moves a centre by 0.1 eV, or by 0.3 for an early metal's d and 0.7 for a metal's p."}, "notes": ["Our DFT code projects the states on free atoms' orbitals, made orthogonal by Löwdin's method, and our own script averages over energy, so counts and shares are approximate.", "A shell's centre is the mean energy of the middle 80% of its filled states, over all its element's atoms, and its marks are the means around their 10% and 90% points. Its count includes its share of the bonds, so a formally empty shell has one too.", "What a shell has below the lowest energy that is counted, as in the 2s bands of N, O and F, is left out, so its count can be short.", "In our tests against measurement (in arXiv:1505.05245 and arXiv:2007.11150), r²SCAN put the d states of Zn and Cd 1.6 to 3.2 eV too high.", "Energies are from the valence-band top, and states are counted down to −12 eV, or −17 for Cd 4d. A shell may have gaps between its marks, so its centre is a mean and needn't be a level. Weight in a distant band can pull a mark far out, and the centre too.", "The shares of the highest filled and the lowest empty state are means over any states that are degenerate with them. Those within 0.3 eV can differ, since a flatter band nearby can outweigh that state.", "The rest of the states lies in shells that aren't named, such as most elements' outer s, or in no orbital, as between the atoms. Most metals' empty p shells aren't projected on, so their neighbours' counts and shares take in part of that weight.", "These states are calculated without spin–orbit coupling, which would split I 5p.", "The remaining notes are on the crystal's structure and ground state.", "The gap in r²SCAN+rVV10 is typically 20 to 30% too narrow, by our tests.", "With spin–orbit coupling a gap in r²SCAN+rVV10 is usually too narrow, so it needn't be nearer the real one than the gap without."], "values": {"filled_shells": {"N 2p": {"electrons_per_atom": 3.5, "centre_eV": -4.76, "lower_mark_eV": -9.3, "upper_mark_eV": -1.6}, "H 1s": {"electrons_per_atom": 0.7, "centre_eV": -6.36, "lower_mark_eV": -9.9, "upper_mark_eV": -3.7}, "Cd 4d": {"electrons_per_atom": 10.0, "centre_eV": -7.5, "lower_mark_eV": -7.9, "upper_mark_eV": -7.0}, "C 2p": {"electrons_per_atom": 2.6, "centre_eV": -5.34, "lower_mark_eV": -9.3, "upper_mark_eV": -1.9}, "I 5p": {"electrons_per_atom": 5.6, "centre_eV": -1.17, "lower_mark_eV": -2.7, "upper_mark_eV": -0.6}}, "shares_within_0.3_eV_of_the_valence_band_top_percent": {"I 5p": 95, "Cd 4d": 2, "C 2p": 2, "the rest": 1}, "shares_within_0.3_eV_of_the_conduction_band_bottom_percent": {"C 2p": 68, "N 2p": 27, "I 5p": 1, "the rest": 4}, "shares_of_the_highest_filled_state_percent": {"I 5p": 95, "Cd 4d": 2, "C 2p": 2}, "shares_of_the_lowest_empty_state_percent": {"C 2p": 69, "N 2p": 26, "the rest": 4}}, "structure": {"cell": {"a": 11.78, "b": 13.044, "c": 4.134}, "sites": [["N", "4g", 0.1993, 0, 0], ["H", "8p", 0.0841, 0.3344, 0], ["H", "8p", 0.2077, 0.1576, 0], ["Cd", "2a", 0, 0, 0], ["C", "4g", 0.4373, 0, 0], ["C", "8p", 0.1249, 0.4087, 0], ["C", "8p", 0.2422, 0.4122, 0], ["I", "4j", 0, 0.1659, 0.5]], "relaxed_in": "r²SCAN+rVV10", "starting_structure": "a measured one from the Crystallography Open Database"}, "ground_state": {"method": "r²SCAN+rVV10", "program": "our DFT code", "energy_above_hull_meV_per_atom": 194, "magnetic_order": "none"}, "run_times": {"this_property": ["Our DFT code, r²SCAN+rVV10 single point with density of states (23 atoms, 54 k-points, 686-point k-mesh for the density of states): 22 s on 16 vCPUs (AMD EPYC)."]}}